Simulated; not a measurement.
{"material": "amorphous Ta₂O₅", "defect": "interstitial Cl", "method": "These results are calculated by density functional theory, in the hybrid HSE06 unless a key names another functional. The film is modelled by 6 periodic cells, with no surface, which were chosen from 8 for a low energy and a wide gap. First the learned potential PET-MAD-S 1.6 quenched them from the melt at about 70 K/ps, with springs to keep hot anions from pairing. r²SCAN then aged each by keeping whichever of over 100 local disturbances lowered it, and r²SCAN+rVV10 relaxed it to zero stress. Plain r²SCAN then relaxed its atoms once more. Each site is a random hollow of a cell. The film only relaxes about the defect, and isn't melted or annealed with it, so an impurity that was there during growth may be bonded otherwise. The search can move the defect by a bond or more, and to another place at each charge. Our plane-wave PAW DFT code relaxed each charge at fixed volume and spin, first in r²SCAN (500 eV) from distorted starts and from the neighbouring charges' structures, and then in HSE06 (450 eV) from the best of those, at Γ. Spin–orbit coupling and zero-point motion are left out. Charged cells have Kumagai and Oba's correction, and vertical levels that of Gake et al., both in our own code, with the film's dielectric constants from perturbation theory in r²SCAN, at Γ in one to three of its cells.", "known_error": "In our tests, mostly on vacancies, H and main-group guests in oxides and nitrides, a site's thermodynamic level in HSE06 moved by 0.05 eV in VASP at the same structures (root mean square), by 0.2 in a cell four times as large, and by 0.2 with 60% more starts, which moved a mean of six sites by 0.1. Most hardly moved, and a few by 1 eV or more. Those starts moved HSE06's vertical levels by 0.4 eV, and formation energies in both HSE06 and r²SCAN by 0.2, apart from two sites in Si₃N₄. Where we compared them, HSE06's gaps of such cells lay from about 1.5 eV under measured ones (SiO₂ and AlN) to about 1 over (Nb₂O₅), so whether a level near an edge is in a real film's gap isn't settled.", "check_against_measurements": "In HSE06, eleven vertical levels in amorphous oxides were 0.9 eV from measured absorption, photoemission and detrapping energies (root mean square), which misses our bar of 0.6, though an absorption also has the attraction that these leave out. The error in a change was 1.2 eV, against 2.1 for predicting none. HSE06's thermodynamic levels in two silicate glasses failed against redox potentials in melts: under 80% of pairs were in order, and changes were worse than predicting none. A melt compensates each charge and these cells don't, and the errors follow the defect's charge, by about 1 eV for each unit.", "definitions": "A level is the Fermi level at which two relaxed charges are equal in energy, whatever barrier lies between them. A vertical level keeps the atoms of its first charge, and has no attraction between electron and hole. Each method's edges are its own highest filled and lowest empty levels of the same cell with nothing added. They can be tail states, and they and the film's own traps can lie on the miscoordinated atoms that a fast quench leaves. U is the level at which a charge gains an electron less that at which it loses one. It is given only at sites where every carrier is on or beside the defect, so its mean needn't be the difference of the mean levels. A carrier counts as spread if under about half of it lies in a sphere of 15 atoms' volume. So small a cell can't hold a shallow, hydrogen-like state. A state with no unpaired electron is spin-restricted. Each method has its own state of each charge, which is the lowest that it found, except that one with a spread carrier has to be 0.7 eV lower to count, and one with a carrier trapped elsewhere 0.5 eV. Charges that weren't tried can be lower, as the film itself can trap further carriers. A bond is any contact within 0.45 Å of the covalent radii's sum that no third atom bridges at over 80°. Formation energies have the Fermi level at the method's own valence edge, and exchange atoms with Cl₂ molecules. They leave out what the glass itself gained, where undoing the defect shows a gain. An atom's spin or share is that in its Voronoi cell.", "charges_tried": ["+1", "0", "−1"], "site": "2 of 6", "place_angstrom": [8.38, 9.98, 0.98], "the_host_cells_atoms_by_number_of_bonds_in_r2scan": {"O": {"2": 39, "3": 36}, "Ta": {"5": 3, "6": 19, "7": 7, "8": 1}}, "structure_before_relaxing_made_from_the_r2scan_host": {"lattice_angstrom": [[10.972, 0.326, 0.178], [0.326, 10.692, 0.306], [0.178, 0.302, 11.403]], "positions_angstrom": {"O1": [9.12, 1.11, 5.41], "O2": [6.64, 9.66, 9.04], "O3": [6.94, 6.23, 7.43], "O4": [2.41, 11.3, 6.2], "O5": [-0.69, 6.85, 5.86], "O6": [0.71, 10.57, 8.87], "O7": [4.7, 2.61, 10.35], "O8": [5.0, 7.22, 8.99], "O9": [5.05, 10.96, 4.93], "O10": [4.13, 5.21, 5.41], "O11": [1.78, 2.2, 9.85], "O12": [7.24, 2.14, 0.61], "O13": [6.12, 8.64, 3.87], "O14": [2.3, 6.56, 7.61], "O15": [3.1, 6.68, 10.69], "O16": [1.21, -0.17, 0.06], "O17": [9.2, 5.9, 4.28], "O18": [11.85, 8.94, 10.78], "O19": [10.72, 2.73, 11.84], "O20": [6.11, 3.66, 3.48], "O21": [3.36, 7.73, 4.37], "O22": [10.75, 1.38, 3.61], "O23": [0.74, 7.41, 3.54], "O24": [1.09, 4.45, 0.43], "O25": [10.9, 8.22, 8.24], "O26": [6.83, 5.93, 4.72], "O27": [7.34, 10.65, 6.46], "O28": [9.76, 2.86, 9.66], "O29": [2.49, 4.42, 9.53], "O30": [5.36, 8.13, 11.57], "O31": [5.08, 6.54, 2.51], "O32": [4.83, 9.87, 7.11], "O33": [9.37, 0.71, 1.64], "O34": [8.5, 4.32, 6.14], "O35": [7.92, 8.31, 6.05], "O36": [9.06, 9.84, 4.25], "O37": [0.17, 4.16, 8.31], "O38": [1.68, 2.04, 1.8], "O39": [10.62, 2.53, 6.91], "O40": [9.73, 5.13, 11.0], "O41": [7.64, 4.14, 8.94], "O42": [5.32, 7.67, 6.09], "O43": [-1.21, 10.54, 10.7], "O44": [2.3, 7.06, 1.43], "O45": [9.37, 5.84, 7.84], "O46": [1.03, 5.11, 5.94], "O47": [9.27, 8.24, 10.52], "O48": [0.05, 4.51, 2.79], "O49": [8.17, 2.11, 7.61], "O50": [3.13, 0.96, 8.37], "O51": [4.05, 9.06, 2.14], "O52": [7.53, 6.54, 10.31], "O53": [1.52, 9.93, 2.88], "O54": [2.13, 5.14, 3.78], "O55": [3.35, 3.11, 3.4], "O56": [2.87, 3.1, 7.06], "O57": [10.34, 6.9, 1.13], "O58": [4.72, 1.64, 1.7], "O59": [1.23, 2.74, 4.7], "O60": [5.44, 5.37, 10.97], "O61": [3.26, 9.29, 9.56], "O62": [6.61, 10.23, 1.36], "O63": [3.38, 4.55, 1.39], "O64": [5.05, 10.72, 10.9], "O65": [4.38, 2.5, 5.35], "O66": [4.72, 4.62, 8.47], "O67": [7.19, 1.25, 9.94], "O68": [7.52, 7.62, 1.45], "O69": [7.94, 5.13, 1.75], "O70": [11.21, 10.17, 6.13], "O71": [0.66, 6.06, 9.71], "O72": [6.82, 1.14, 3.43], "O73": [8.72, 3.01, 3.49], "O74": [9.09, 10.19, 8.16], "O75": [5.35, 1.66, 7.69], "Ta76": [2.46, 8.34, 2.86], "Ta77": [4.45, 6.31, 12.17], "Ta78": [7.82, 4.61, 3.48], "Ta79": [5.12, 9.08, 9.89], "Ta80": [0.24, 5.82, 4.24], "Ta81": [0.33, 6.09, 7.58], "Ta82": [2.77, 3.79, 5.21], "Ta83": [5.98, 8.61, 1.94], "Ta84": [0.95, 6.64, -0.04], "Ta85": [8.39, 6.34, 6.15], "Ta86": [1.78, 3.88, 2.24], "Ta87": [0.42, 0.71, 1.55], "Ta88": [5.6, 1.16, 0.05], "Ta89": [11.29, 4.23, 10.46], "Ta90": [8.83, 1.56, -0.27], "Ta91": [9.37, 9.85, 6.15], "Ta92": [8.78, 6.74, 11.74], "Ta93": [8.68, 1.03, 3.46], "Ta94": [0.26, 1.14, 5.36], "Ta95": [10.26, 9.46, 9.58], "Ta96": [5.11, 2.06, 3.51], "Ta97": [3.45, 2.87, 8.94], "Ta98": [7.32, 11.47, 8.37], "Ta99": [3.45, 6.04, 8.92], "Ta100": [6.5, 5.53, 9.11], "Ta101": [6.09, 9.38, 5.7], "Ta102": [3.84, 0.93, 6.44], "Ta103": [4.97, 6.63, 4.59], "Ta104": [2.15, 10.82, 9.91], "Ta105": [9.28, 3.69, 7.79], "Cl106": [8.38, 9.98, 0.98]}}, "gap_in_hse06_ev": 4.84, "gap_in_r2scan_ev": 3.73, "levels": [{"charges": "+1/0", "above_valence_edge_in_hse06_ev": 2.96, "below_conduction_edge_in_hse06_ev": 1.88, "above_valence_edge_in_r2scan_ev": 1.97}, {"charges": "0/−1", "above_valence_edge_in_hse06_ev": 1.09, "below_conduction_edge_in_hse06_ev": 3.75, "above_valence_edge_in_r2scan_ev": 0.44}, {"charges": "+1/−1", "above_valence_edge_in_hse06_ev": 2.03, "below_conduction_edge_in_hse06_ev": 2.82, "above_valence_edge_in_r2scan_ev": 1.2}], "vertical_levels": [{"from_charge": "0", "to_charge": "+1", "above_valence_edge_in_hse06_ev": -0.03, "below_conduction_edge_in_hse06_ev": 4.87, "notes_on_hse06": ["Here it lies within the valence band."]}, {"from_charge": "0", "to_charge": "−1", "above_valence_edge_in_hse06_ev": 3.38, "below_conduction_edge_in_hse06_ev": 1.47}, {"from_charge": "−1", "to_charge": "0", "above_valence_edge_in_hse06_ev": 0.02, "below_conduction_edge_in_hse06_ev": 4.83}], "u_by_charge_in_hse06_ev": {"0": -1.87}, "states_in_hse06": [{"charge": "+1", "unpaired_electrons": 0, "carriers": "on or beside the defect", "lowest_of_the_charges_tried_at_fermi_levels": "below 2.03 eV", "formation_energy_in_hse06_ev": -0.92, "formation_energy_in_r2scan_ev": -0.38, "correction_included_in_hse06_ev": 0.24, "bonds_of_the_added_Cl": "O at 1.66 Å", "new_bonds_between_anions": ["O36–Cl106 at 1.66 Å"], "unpaired_electrons_tried_in_either_method": [0, 2], "starts": {"HSE06": 1, "r²SCAN": 26}, "largest_force_ev_per_angstrom": 0.054, "relaxed_positions_of_atoms_that_moved_over_0.15_angstrom": {"O36": [9.29, 9.87, 4.19], "Ta91": [9.35, 9.87, 6.33], "Ta93": [8.71, 1.22, 3.45], "Cl106": [8.85, 8.77, 3.03]}}, {"charge": "0", "unpaired_electrons": 1, "carriers": "on or beside the defect", "formation_energy_in_hse06_ev": 2.04, "formation_energy_in_r2scan_ev": 1.58, "bonds_of_the_added_Cl": "none", "atoms_with_most_spin": [{"atom": "Cl106", "spin": 0.68}, {"atom": "O57", "spin": 0.18, "from_the_added_atom_angstrom": 2.4, "bonds": "Ta at 1.88, Ta at 2.00 Å"}, {"atom": "O33", "spin": 0.1, "from_the_added_atom_angstrom": 2.5, "bonds": "Ta at 1.99, Ta at 2.07, Ta at 2.13 Å"}], "other_minima": [{"uncorrected_energy_over_this_in_hse06_ev": 0.09, "unpaired_electrons": 1}], "unpaired_electrons_tried_in_either_method": [1], "starts": {"HSE06": 2, "r²SCAN": 25}, "largest_force_ev_per_angstrom": 0.023, "relaxed_positions_of_atoms_that_moved_over_0.15_angstrom": {"O33": [9.32, 0.86, 1.66], "O53": [1.71, 10.05, 2.94], "Cl106": [10.14, 9.08, 1.89]}}, {"charge": "−1", "unpaired_electrons": 0, "lowest_of_the_charges_tried_at_fermi_levels": "above 2.03 eV", "formation_energy_in_hse06_ev": 3.13, "formation_energy_in_r2scan_ev": 2.02, "correction_included_in_hse06_ev": -0.09, "bonds_of_the_added_Cl": "Ta at 2.49, Ta at 2.65 Å", "unpaired_electrons_tried_in_either_method": [0], "starts": {"HSE06": 1, "r²SCAN": 14}, "largest_force_ev_per_angstrom": 0.021, "relaxed_positions_of_atoms_that_moved_over_0.15_angstrom": {"O16": [1.39, -0.1, 0.05], "O23": [0.91, 7.4, 3.82], "O33": [9.28, 0.94, 1.66], "O51": [4.07, 8.94, 2.05], "O53": [2.05, 10.29, 3.04], "Ta76": [2.39, 8.49, 2.85], "Cl106": [10.93, 9.28, 2.06]}}]}